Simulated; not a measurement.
{"formula": "NaInThBr6", "space_group": "P-31c", "property": "electric field gradients and quadrupole couplings", "method": {"name": "r²SCAN+rVV10", "program": "dft", "known_error": "In our tests on 74 crystals, 83 quadrupole couplings of various elements lay typically 10% from the measured ones, and within 25% four times in five, though small ones can be far off."}, "notes": ["The gradients are for atoms at rest. Vzz is the tensor's principal value of largest size. A coupling is the size of eQVzz/h, for the isotope's tabulated quadrupole moment Q (Stone, IAEA, INDC(NDS)-0833, 2021).", "Spin–orbit coupling is left out, which can move the gradients at and beside In and Th. In our tests it moved some heavy elements' by next to nothing, and Bi's in Bi₂Se₃ by over half.", "We haven't compared a gradient at Th with measurement, so the known error doesn't cover it.", "The remaining notes are on the crystal's structure and ground state.", "The gap of a halide in r²SCAN+rVV10 is typically 25 to 35% too narrow, by our tests.", "With spin–orbit coupling a gap in r²SCAN+rVV10 is usually too narrow, so it needn't be nearer the real one than the gap without."], "structure": {"cell": {"a": 7.46, "c": 13.536}, "sites": [["Na", "2c", "1/3", "2/3", 0.25], ["In", "2b", 0, 0, 0], ["Th", "2d", "2/3", "1/3", 0.25], ["Br", "12i", 0.0088, 0.3697, 0.6286]], "relaxed_in": "r²SCAN+rVV10", "starting_structure": "a calculated one from the Alexandria database"}, "values": {"sites": {"Na": {"Vzz_1e21_V_per_m2": 0.029, "asymmetry": 0.0, "isotope": "23Na", "quadrupole_coupling_size_MHz": 0.072, "highest_NQR_line_MHz": 0.036}, "In": {"Vzz_1e21_V_per_m2": 0.55, "asymmetry": 0.0, "isotope": "115In", "quadrupole_coupling_size_MHz": 10.3, "highest_NQR_line_MHz": 1.71}, "Th": {"Vzz_1e21_V_per_m2": -0.45, "asymmetry": 0.0, "isotope": "229Th", "quadrupole_coupling_size_MHz": 33.9, "highest_NQR_line_MHz": 10.2}, "Br": {"Vzz_1e21_V_per_m2": 7.8, "asymmetry": 0.75, "Vzz_axis": "at 21° to its shortest bond (to Th)", "isotope": "79Br", "quadrupole_coupling_size_MHz": 58.2, "highest_NQR_line_MHz": 31.7}}}, "ground_state": {"method": "r²SCAN+rVV10", "program": "dft", "energy_above_hull_meV_per_atom": 39, "magnetic_order": "none"}, "notes_on_the_results": {"notes": ["By Löwdin's projections, Br's p orbital along the axis of Vzz holds 1.71 electrons, and the two across it 1.84 each on average. These counts move charge from anions to cations, so they compare only between sites with like neighbours, and to about 0.03 electron. In our tests an imbalance of under 0.2 electron followed the gradient poorly."]}, "run_times": {"this_property": ["r²SCAN+rVV10 single point with electric field gradients (18 atoms, 75 k-points): 12 s on 16 vCPUs (Intel Xeon).", "r²SCAN+rVV10 single point (18 atoms, 75 k-points): 14 s on 16 vCPUs (Intel Xeon).", "Together these used 6.9 vCPU-minutes."]}}